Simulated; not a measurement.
{"material": "amorphous Ti₆₂Si₂₀Zn₁₈ oxide", "family": "optical oxide films and glasses", "design": {"base": "Ti", "second": "Zn", "second_percent": 18, "third": "Si", "third_percent": 20, "fourth": null, "fourth_percent": 0}, "nominal_atomic_percent": {"O": 64.54, "Si": 7.09, "Ti": 21.99, "Zn": 6.38}, "method": "One cell of this glass, which learned potentials quenched from the melt and DFT then relaxed. One cell's values scatter about the glass's. Springs kept the hot anions from pairing. So fast a quench leaves more disorder than a real glass has, and the composition may really crystallise or unmix. VASP then calculated the cells in r²SCAN+rVV10 at one k-point, without spin. A cell counts as relaxed if no force is over 0.15 eV/Å. A learned potential proposes how the ions follow a strain or a field, and directions in which it slides are pinned. That can leave one cell's modulus a fifth too high. The moduli are Voigt's averages, an upper bound. Neighbours are counted within 1.32 times the cation's usual distance to its three nearest anions, and their means are over the cations. The mean bond length averages each kind of bond's median. The formation energy is from the elements' crystals and molecules, whose runs had their own cutoff and k-meshes, with no correction. The electrons' responses are plain r²SCAN's. The spectrum is of independent electrons on a finer mesh, with the empty bands raised by HSE06's shift. Tauc's line is fitted where α is 30,000 to 200,000 per cm, and no gap is given where it ends well below the cells' lowest transitions. The index is at 633 nm, from ε∞ in a finite field, with that spectrum's dispersion.", "check_against_measurements": {"summary": "Against measurements on dense films and bulk glasses of oxides and oxynitrides, this method's mean error, and its root-mean-square error in a change, were: density 1% low and 5% (45 cases); Young's modulus 18% low and 21% (29 cases); index 1% high and 3% (34 cases); dielectric constant κ 3% low and 37% (76 cases); Tauc gap 13% low and 23% (31 cases, and 1 with no value). Over amorphous materials of all sorts, they were 1% high and 2% for 50 bond lengths, and 1% high and 13% for 53 coordination numbers. No formation energy or thermal conductivity was compared.", "properties": {"density": {"bar": "met", "least_change_taken_as_resolved": "12%"}, "Young's modulus": {"bar": "missed, with an error in a change of 21% (23% among films), against a bar of 11% and 64% for predicting no change", "least_change_taken_as_resolved": "26%"}, "refractive index": {"bar": "missed, with an error in a change of 4.1% among films, against a bar of 3.5% and 19% for predicting no change", "least_change_taken_as_resolved": "7%"}, "dielectric constant κ": {"bar": "missed, with an error in a change of 37% (45% among films), against a bar of 15% and 90% for predicting no change", "least_change_taken_as_resolved": "57%"}, "Tauc gap": {"bar": "missed, with an error in a change of 23%, against a bar of 9% and 39% for predicting no change", "least_change_taken_as_resolved": "26%"}, "mean bond length": {"bar": "missed, with an error in a change of 2.7% among films, against a bar of 2% and 22% for predicting no change", "least_change_taken_as_resolved": "4%"}, "mean coordination number": {"bar": "missed, with an error in a change of 13% (15% among films), against a bar of 10% and 69% for predicting no change", "least_change_taken_as_resolved": "17%"}}}, "atoms_in_the_cell": {"O": 64, "Si": 7, "Ti": 22, "Zn": 6}, "density_g_per_cm3": 3.86, "youngs_modulus_gpa": 98.092, "mean_coordination": 5.0, "mean_bond_length_angstrom": 1.898, "formation_energy_ev_per_atom": -3.001, "static_dielectric_constant": 21.084, "refractive_index": 2.17, "tauc_gap_ev": 4.187, "bulk_modulus_gpa": 98.738, "shear_modulus_gpa": 36.754, "electronic_dielectric_constant": 4.477, "hse06_gap_between_levels_at_gamma_ev": 4.09, "failures": [], "structure_from_the_learned_potential": {"cubic_cell_side_angstrom": 10.475, "positions_angstrom": {"O": [[6.841, 0.807, 1.429], [3.671, 9.485, 7.35], [5.318, 8.583, 1.468], [3.74, 6.36, 2.789], [6.972, 5.68, 2.488], [7.725, 7.471, 0.73], [6.173, 1.337, 7.959], [8.093, 7.828, 5.318], [0.074, 9.877, 0.686], [3.222, 1.471, 8.598], [2.571, 10.272, 1.862], [3.662, 10.107, 4.59], [6.357, 0.435, 4.167], [8.364, 9.504, 10.059], [9.076, 5.565, 9.855], [0.348, 3.697, 10.078], [4.398, 1.447, 2.923], [1.211, 5.685, 4.097], [9.646, 5.857, 5.521], [2.829, 7.682, 0.597], [2.219, 7.199, 8.152], [7.705, 2.815, 3.528], [5.812, 7.377, 6.628], [3.524, 2.274, 0.649], [4.681, 1.727, 5.691], [4.942, 4.425, 4.592], [8.176, 3.72, 0.846], [1.814, 8.416, 5.681], [5.744, 3.015, 9.929], [1.44, 0.593, 6.331], [0.408, 4.999, 7.781], [2.776, 3.75, 3.022], [6.066, 8.593, 9.231], [1.175, 1.965, 1.145], [1.534, 5.676, 1.477], [5.07, 0.082, 10.46], [2.421, 4.306, 5.803], [0.555, 9.408, 8.504], [0.797, 1.436, 8.819], [4.748, 6.003, 8.115], [1.602, 1.266, 3.674], [10.372, 3.144, 5.658], [8.89, 3.437, 8.237], [9.906, 6.981, 2.49], [8.835, 0.385, 4.78], [6.624, 9.701, 6.445], [5.294, 3.817, 7.286], [4.018, 5.364, 0.382], [5.615, 3.471, 2.068], [3.78, 6.44, 5.563], [10.148, 4.21, 2.531], [2.66, 9.672, 9.713], [7.213, 2.389, 6.025], [8.962, 0.579, 7.637], [0.49, 9.463, 3.581], [7.965, 6.532, 7.624], [6.404, 5.586, 9.824], [9.589, 1.451, 2.452], [5.755, 8.273, 4.175], [0.061, 7.452, 10.346], [8.343, 9.409, 2.436], [9.036, 1.592, 10.24], [2.913, 3.946, 9.039], [7.036, 5.371, 5.42]], "Si": [[3.047, 6.221, 1.331], [0.417, 5.654, 2.656], [4.78, 0.775, 4.357], [9.891, 4.501, 8.963], [5.747, 2.359, 6.746], [8.234, 6.304, 6.044], [6.504, 8.382, 5.524]], "Ti": [[1.517, 8.138, 9.513], [9.694, 0.072, 9.36], [6.606, 9.474, 0.535], [2.15, 0.181, 8.02], [6.522, 4.165, 3.457], [9.757, 2.829, 0.993], [5.243, 5.439, 6.178], [7.708, 5.523, 0.598], [2.126, 2.504, 9.786], [3.064, 5.046, 4.285], [9.361, 8.252, 0.953], [1.849, 10.139, 4.853], [7.863, 0.637, 3.066], [5.372, 2.064, 0.987], [0.647, 0.228, 2.208], [6.379, 6.975, 8.52], [7.793, 0.645, 6.197], [4.592, 4.53, 9.342], [0.643, 4.761, 5.975], [2.689, 2.114, 2.414], [3.12, 7.837, 6.698], [3.659, 9.435, 0.769]], "Zn": [[5.175, 10.207, 8.344], [5.599, 7.094, 2.74], [9.38, 8.362, 3.901], [9.588, 2.909, 3.964], [10.166, 2.118, 7.263], [7.506, 2.494, 9.196]]}}, "structure_relaxed_by_dft": {"cubic_cell_side_angstrom": 10.467, "positions_angstrom": {"O": [[6.833, 0.79, 1.434], [3.658, 9.493, 7.323], [5.312, 8.58, 1.475], [3.73, 6.357, 2.789], [6.963, 5.664, 2.507], [7.699, 7.462, 0.697], [6.155, 1.347, 7.937], [8.084, 7.85, 5.33], [0.066, 9.858, 0.673], [3.218, 1.486, 8.574], [2.556, 10.259, 1.839], [3.632, 10.087, 4.599], [6.34, 0.419, 4.176], [8.352, 9.498, 10.046], [9.088, 5.552, 9.882], [0.35, 3.676, 10.076], [4.381, 1.415, 2.905], [1.232, 5.68, 4.074], [9.683, 5.93, 5.53], [2.842, 7.674, 0.575], [2.238, 7.198, 8.132], [7.697, 2.754, 3.5], [5.841, 7.373, 6.661], [3.516, 2.262, 0.641], [4.646, 1.74, 5.667], [4.968, 4.45, 4.595], [8.149, 3.695, 0.859], [1.766, 8.407, 5.673], [5.739, 2.996, 9.924], [1.395, 0.611, 6.332], [0.417, 5.004, 7.786], [2.787, 3.743, 3.023], [6.036, 8.596, 9.243], [1.168, 1.952, 1.141], [1.541, 5.664, 1.457], [5.056, 0.095, 10.447], [2.428, 4.317, 5.805], [0.54, 9.384, 8.473], [0.793, 1.411, 8.833], [4.775, 6.01, 8.133], [1.593, 1.254, 3.666], [10.359, 3.182, 5.653], [8.894, 3.433, 8.224], [9.889, 6.956, 2.468], [8.827, 0.43, 4.783], [6.597, 9.716, 6.462], [5.257, 3.822, 7.289], [4.046, 5.357, 0.388], [5.598, 3.448, 2.072], [3.797, 6.445, 5.57], [10.137, 4.197, 2.523], [2.647, 9.669, 9.687], [7.172, 2.419, 6.002], [8.937, 0.607, 7.628], [0.481, 9.441, 3.577], [8.029, 6.616, 7.675], [6.433, 5.537, 9.8], [9.589, 1.434, 2.44], [5.728, 8.256, 4.204], [0.06, 7.447, 10.334], [8.352, 9.398, 2.438], [9.014, 1.579, 10.224], [2.905, 3.955, 9.038], [7.067, 5.382, 5.51]], "Si": [[3.054, 6.215, 1.317], [0.425, 5.638, 2.638], [4.758, 0.759, 4.35], [9.891, 4.495, 8.962], [5.704, 2.369, 6.731], [8.267, 6.342, 6.089], [6.498, 8.391, 5.544]], "Ti": [[1.508, 8.123, 9.489], [9.687, 0.066, 9.318], [6.61, 9.456, 0.532], [2.163, 0.18, 8.008], [6.508, 4.126, 3.436], [9.742, 2.791, 0.986], [5.268, 5.466, 6.211], [7.711, 5.488, 0.616], [2.119, 2.512, 9.78], [3.085, 5.049, 4.277], [9.34, 8.237, 0.945], [1.812, 10.14, 4.854], [7.853, 0.645, 3.078], [5.364, 2.028, 0.973], [0.651, 0.202, 2.191], [6.414, 6.973, 8.553], [7.76, 0.678, 6.188], [4.606, 4.52, 9.326], [0.66, 4.787, 5.98], [2.68, 2.11, 2.405], [3.1, 7.844, 6.661], [3.661, 9.431, 0.748]], "Zn": [[5.189, 10.183, 8.314], [5.593, 7.09, 2.752], [9.372, 8.315, 3.898], [9.584, 2.907, 3.957], [10.208, 2.101, 7.231], [7.5, 2.485, 9.17]]}}, "run_times": ["melt and quench on the learned potential PET-MAD-S 1.6 (with VASP's single points, to correct its pressure), 6 runs (99 to 101 atoms): 4,940 to 5,832 s each on 4 vCPUs (Intel Xeon).", "r²SCAN+rVV10 relaxation in VASP, 6 runs (99 to 101 atoms): 604 to 15,260 s each on 16 vCPUs (AMD EPYC, Intel Xeon).", "r²SCAN response to a field in VASP, 4 runs (99 to 101 atoms): 1,493 to 2,033 s each on 16 vCPUs (AMD EPYC).", "r²SCAN+rVV10 force constants in VASP, 4 runs (99 to 101 atoms): 1,186 to 1,708 s each on 16 vCPUs (AMD EPYC, Intel Xeon).", "r²SCAN+rVV10 elastic constants in VASP, 6 runs (99 to 101 atoms): 1,830 to 5,934 s each on 16 vCPUs (AMD EPYC, Intel Xeon).", "HSE06 levels in VASP, 4 runs (99 to 101 atoms): 173 to 370 s each on 16 vCPUs (AMD EPYC, Intel Xeon).", "r²SCAN optical spectrum in VASP, 4 runs (99 to 101 atoms): 636 to 933 s each on 16 vCPUs (AMD EPYC)."]}